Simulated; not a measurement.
{"material": "monolayer MoSi₂N₄ on ZrSiS", "family": "contacts to monolayer semiconductors", "design": {"channel": "MoSi2N4", "contact": "ZrSiS", "face": null}, "system": "monolayer MoSi₂N₄ on ZrSiS", "channel": "MoSi₂N₄", "contact": "ZrSiS", "contact_structure": "ZrSiS type", "contact_face": "(001)", "method": "One unstrained sheet on a slab of the contact, relaxed in r²SCAN+rVV10 by our DFT code, with 0.1 eV of Gaussian smearing, from a structure that the learned potential PET-MAD had chosen and relaxed. The free sheet's HSE06 band edges, with spin–orbit shifts from r²SCAN in VASP, are placed by the electrostatic potential at the sheet's innermost atoms. The values are the cells' weighted mean.", "check_against_measurements": {"summary": "Against published spectra of 18 monolayers on clean conductors (such as those of Bruix et al.), hole barriers were 0.20 eV off (root mean square, and 0.64 at worst), and the change from one channel to another 0.13 eV off, while three monolayer transistors' electron barriers (Xing et al. and Liu et al.) were 0.16 to 0.63 eV under the calculated ones. The change from one contact to another is much less sure: in those spectra it was 0.23 eV off, no better than predicting no change (0.20), and in devices, mostly of thicker flakes that were calculated as one sheet, it was 0.34 eV off against 0.42, a gain that rests on one laboratory's series, with only 5 of 14 large calculated changes measured at half their size or more. One more measured contact gave no result, as its relaxation didn't settle. A later comparison, with one spectrum each of MoSSe, WSSe, PtTe₂, phosphorene, arsenene and PbI₂ (such as that of Sakano et al.), was worse: their hole barriers were 0.38 eV off (0.73 for phosphorene), and a change of channel 0.41 eV, against 0.73 for predicting none. Beyond those, only the dichalcogenides of Mo and W, PtSe₂, InSe and GaSe were compared. The other properties, the metallic compounds and most of the other contacts weren't.", "properties": {"electron barrier": {"bar": "missed, with an error of 0.23 eV in a change of contact in spectra, against 0.20 for predicting no change, though it met the bar in devices and, over all the spectra, for a change of channel", "least_change_taken_as_resolved": "0.45 eV"}, "hole barrier": {"bar": "missed, with an error of 0.23 eV in a change of contact in spectra, against 0.20 for predicting no change, though it met the bar in devices and, over all the spectra, for a change of channel", "least_change_taken_as_resolved": "0.45 eV"}}, "failed": {"a barrier's change between two contacts, against spectra": "an error in a change of 0.23 eV, against a bar of 0.40 and 0.20 for predicting no change, though it beat that against devices"}}, "limits": "This is an ideal, clean and static contact to an undoped sheet, unlike a metal that is evaporated straight onto one. The free sheet's edges are moved rigidly, which leaves out the contact's screening of the gap and the mixing of their states. Barriers read from transistors can be far lower. Only pure Fe, Co and Ni have spin, and no charge density wave is looked for. The sheet can shift one thin slab's work function by up to about 0.3 eV.", "definitions": "The electron barrier is the sheet's conduction edge less the Fermi level, and the hole barrier the Fermi level less its valence edge. The spacing is between the two facing planes of atoms. The work of separation parts the two without letting either relax.", "free_sheet": {"structure": "MoSi₂N₄ type (α₁)", "lattice_A": [2.889, 2.889], "ionisation_energy_eV": 5.873, "electron_affinity_eV": 3.496}, "values": {"electron_barrier_eV": 1.266, "hole_barrier_eV": 1.111, "work_function_of_slab_underside_eV": 4.842, "vacuum_level_change_on_adding_sheet_eV": -0.081, "rigid_work_of_separation_J_per_m2": 0.313, "spacing_between_outer_planes_A": 3.265}, "cells": [{"contact_thickness": "2 layers", "contact_strains": [-0.002, -0.0396], "area_A2": 36.15, "weight": 0.458, "values": {"electron_barrier_eV": 1.23, "hole_barrier_eV": 1.147, "work_function_of_slab_underside_eV": 4.799, "vacuum_level_change_on_adding_sheet_eV": -0.07, "rigid_work_of_separation_J_per_m2": 0.319, "spacing_between_outer_planes_A": 3.251}, "largest_force_eV_per_A": 0.011, "structure_from_learned_potential": {"cell_A": [[0.0, 5.004, 0.0], [-7.223, -2.502, 0.0], [0.0, 0.0, 39.074]], "symbols": ["Mo", "N", "Si", "N", "N", "Si", "N", "Mo", "N", "Si", "N", "N", "Si", "N", "Mo", "N", "Si", "N", "N", "Si", "N", "Mo", "N", "Si", "N", "N", "Si", "N", "Mo", "N", "Si", "N", "N", "Si", "N", "S", "S", "S", "Zr", "Zr", "Zr", "Si", "Si", "Si", "Si", "Si", "Si", "Zr", "Zr", "Zr", "S", "S", "S", "S", "S", "S", "Zr", "Zr", "Zr", "Si", "Si", "Si", "Si", "Si", "Si", "Zr", "Zr", "Zr", "S", "S", "S"], "positions_A": [[-9.674, 3.108, 28.572], [-9.675, 4.777, 29.834], [-9.674, 4.774, 31.568], [-8.23, 3.941, 32.074], [-9.674, 4.78, 27.309], [-9.672, 4.78, 25.567], [-8.226, 3.946, 25.08], [-6.785, 3.107, 28.575], [-6.786, 4.776, 29.835], [-6.785, 4.774, 31.57], [-5.34, 3.941, 32.074], [-6.785, 4.776, 27.317], [-6.782, 4.777, 25.581], [-5.34, 3.941, 25.083], [-8.23, 5.61, 28.573], [-8.231, 7.279, 29.834], [-8.23, 7.277, 31.569], [-6.785, 6.443, 32.074], [-8.23, 7.28, 27.312], [-8.226, 7.281, 25.573], [-6.781, 6.444, 25.085], [-3.895, 3.108, 28.573], [-3.896, 4.776, 29.834], [-3.896, 4.774, 31.569], [-2.451, 3.941, 32.074], [-3.896, 4.777, 27.312], [-3.895, 4.779, 25.573], [-2.449, 3.949, 25.075], [-5.34, 5.609, 28.575], [-5.341, 7.278, 29.835], [-5.34, 7.277, 31.57], [-3.895, 6.443, 32.074], [-5.341, 7.279, 27.317], [-5.339, 7.28, 25.581], [-3.895, 6.448, 25.083], [-2.408, 2.497, 21.659], [-0.001, 0.001, 21.659], [-4.814, 0.001, 21.659], [-2.406, -0.002, 20.66], [0.002, 2.502, 20.66], [-4.816, 2.503, 20.659], [-1.203, 1.252, 18.478], [-6.019, 1.252, 18.478], [-3.611, 3.754, 18.478], [-3.611, 1.251, 18.478], [-1.204, 3.752, 18.478], [-6.019, -1.251, 18.478], [-2.408, 2.502, 16.292], [0.0, 0.0, 16.292], [-4.816, 0.0, 16.292], [-2.408, 0.0, 15.359], [0.0, 2.502, 15.359], [-4.816, 2.502, 15.359], [-2.408, 2.502, 13.311], [0.0, 0.0, 13.311], [-4.816, 0.0, 13.311], [-2.408, 0.0, 12.378], [0.0, 2.502, 12.378], [-4.816, 2.502, 12.378], [-1.204, 1.251, 10.189], [-6.019, 1.251, 10.189], [-3.612, 3.753, 10.189], [-3.612, 1.251, 10.189], [-1.204, 3.753, 10.189], [-6.019, -1.251, 10.189], [-2.408, 2.502, 8.004], [0.0, 0.0, 8.004], [-4.816, 0.0, 8.004], [-2.408, 0.0, 7.0], [0.0, 2.502, 7.0], [-4.816, 2.502, 7.0]]}, "structure_after_dft": {"cell_A": [[0.0, 5.004, 0.0], [-7.223, -2.502, 0.0], [0.0, 0.0, 39.074]], "symbols": ["Mo", "N", "Si", "N", "N", "Si", "N", "Mo", "N", "Si", "N", "N", "Si", "N", "Mo", "N", "Si", "N", "N", "Si", "N", "Mo", "N", "Si", "N", "N", "Si", "N", "Mo", "N", "Si", "N", "N", "Si", "N", "S", "S", "S", "Zr", "Zr", "Zr", "Si", "Si", "Si", "Si", "Si", "Si", "Zr", "Zr", "Zr", "S", "S", "S", "S", "S", "S", "Zr", "Zr", "Zr", "Si", "Si", "Si", "Si", "Si", "Si", "Zr", "Zr", "Zr", "S", "S", "S"], "positions_A": [[-9.672, 3.083, 28.479], [-9.672, 4.751, 29.724], [-9.672, 4.751, 31.458], [-8.227, 3.917, 31.956], [-9.672, 4.752, 27.232], [-9.672, 4.752, 25.496], [-8.225, 3.917, 25.007], [-6.782, 3.082, 28.482], [-6.783, 4.75, 29.726], [-6.782, 4.751, 31.46], [-5.338, 3.917, 31.956], [-6.782, 4.748, 27.24], [-6.782, 4.747, 25.508], [-5.339, 3.911, 25.013], [-8.228, 5.585, 28.48], [-8.228, 7.253, 29.725], [-8.227, 7.253, 31.459], [-6.783, 6.419, 31.956], [-8.227, 7.253, 27.236], [-8.226, 7.253, 25.501], [-6.781, 6.412, 25.014], [-3.893, 3.082, 28.48], [-3.892, 4.751, 29.725], [-3.893, 4.751, 31.459], [-2.448, 3.917, 31.955], [-3.894, 4.751, 27.235], [-3.895, 4.751, 25.5], [-2.448, 3.921, 25.004], [-5.338, 5.584, 28.482], [-5.337, 7.253, 29.726], [-5.338, 7.253, 31.46], [-3.893, 6.419, 31.956], [-5.338, 7.251, 27.24], [-5.338, 7.249, 25.508], [-3.895, 6.42, 25.006], [-2.408, 2.499, 21.758], [-0.001, 0.008, 21.757], [-4.815, 0.007, 21.757], [-2.408, 0.002, 20.749], [-0.0, 2.505, 20.748], [-4.815, 2.505, 20.748], [-1.204, 1.252, 18.567], [-6.019, 1.252, 18.567], [-3.612, 3.755, 18.567], [-3.612, 1.252, 18.569], [-1.204, 3.755, 18.569], [-6.019, -1.25, 18.569], [-2.408, 2.502, 16.368], [0.0, 0.0, 16.368], [-4.816, 0.0, 16.368], [-2.408, 0.0, 15.454], [0.0, 2.502, 15.454], [-4.816, 2.502, 15.454], [-2.408, 2.502, 13.435], [0.0, 0.0, 13.435], [-4.816, 0.0, 13.435], [-2.408, 0.0, 12.521], [0.0, 2.502, 12.521], [-4.816, 2.502, 12.521], [-1.204, 1.251, 10.321], [-6.019, 1.251, 10.321], [-3.612, 3.753, 10.321], [-3.612, 1.251, 10.321], [-1.204, 3.753, 10.321], [-6.019, -1.251, 10.321], [-2.408, 2.502, 8.139], [0.0, 0.0, 8.139], [-4.816, 0.0, 8.139], [-2.408, 0.0, 7.126], [0.0, 2.502, 7.126], [-4.816, 2.502, 7.126]]}}, {"contact_thickness": "2 layers", "contact_strains": [0.0372, -0.002], "area_A2": 65.07, "weight": 0.542, "values": {"electron_barrier_eV": 1.296, "hole_barrier_eV": 1.081, "work_function_of_slab_underside_eV": 4.878, "vacuum_level_change_on_adding_sheet_eV": -0.09, "rigid_work_of_separation_J_per_m2": 0.307, "spacing_between_outer_planes_A": 3.277}, "largest_force_eV_per_A": 0.012, "structure_from_learned_potential": {"cell_A": [[0.0, 5.004, 0.0], [-13.002, -2.502, 0.0], [0.0, 0.0, 38.589]], "symbols": ["Mo", "N", "Si", "N", "N", "Si", "N", "Mo", "N", "Si", "N", "N", "Si", "N", "Mo", "N", "Si", "N", "N", "Si", "N", "Mo", "N", "Si", "N", "N", "Si", "N", "Mo", "N", "Si", "N", "N", "Si", "N", "Mo", "N", "Si", "N", "N", "Si", "N", "Mo", "N", "Si", "N", "N", "Si", "N", "Mo", "N", "Si", "N", "N", "Si", "N", "Mo", "N", "Si", "N", "N", "Si", "N", "S", "S", "S", "S", "S", "Zr", "Zr", "Zr", "Zr", "Zr", "Si", "Si", "Si", "Si", "Si", "Si", "Si", "Si", "Si", "Si", "Zr", "Zr", "Zr", "Zr", "Zr", "S", "S", "S", "S", "S", "S", "S", "S", "S", "S", "Zr", "Zr", "Zr", "Zr", "Zr", "Si", "Si", "Si", "Si", "Si", "Si", "Si", "Si", "Si", "Si", "Zr", "Zr", "Zr", "Zr", "Zr", "S", "S", "S", "S", "S"], "positions_A": [[-11.577, 3.234, 28.088], [-11.578, 4.903, 29.349], [-11.577, 4.902, 31.084], [-10.132, 4.069, 31.588], [-11.577, 4.903, 26.828], [-11.573, 4.903, 25.089], [-10.128, 4.064, 24.604], [-8.686, 3.234, 28.089], [-8.687, 4.903, 29.349], [-8.687, 4.902, 31.083], [-7.242, 4.069, 31.588], [-8.687, 4.903, 26.831], [-8.686, 4.902, 25.095], [-7.242, 4.073, 24.59], [-10.132, 5.735, 28.09], [-10.133, 7.405, 29.35], [-10.132, 7.404, 31.084], [-8.687, 6.571, 31.588], [-10.132, 7.404, 26.834], [-10.129, 7.403, 25.1], [-8.688, 6.569, 24.599], [-5.798, 3.235, 28.086], [-5.799, 4.904, 29.348], [-5.798, 4.902, 31.083], [-4.354, 4.069, 31.588], [-5.798, 4.905, 26.823], [-5.794, 4.904, 25.081], [-4.348, 4.066, 24.599], [-7.241, 5.737, 28.086], [-7.243, 7.406, 29.348], [-7.243, 7.404, 31.083], [-5.798, 6.571, 31.588], [-7.242, 7.408, 26.823], [-7.242, 7.407, 25.081], [-5.794, 6.575, 24.59], [-2.908, 3.233, 28.09], [-2.909, 4.902, 29.35], [-2.909, 4.902, 31.084], [-1.464, 4.069, 31.589], [-2.908, 4.902, 26.834], [-2.906, 4.901, 25.1], [-1.464, 4.069, 24.596], [-4.354, 5.736, 28.089], [-4.355, 7.405, 29.349], [-4.354, 7.404, 31.083], [-2.909, 6.571, 31.588], [-4.354, 7.405, 26.831], [-4.35, 7.404, 25.095], [-2.908, 6.566, 24.603], [-0.019, 3.235, 28.086], [-0.02, 4.904, 29.349], [-0.02, 4.902, 31.083], [1.425, 4.069, 31.589], [-0.019, 4.906, 26.822], [-0.017, 4.904, 25.078], [1.43, 4.069, 24.596], [-1.462, 5.736, 28.088], [-1.464, 7.406, 29.349], [-1.464, 7.405, 31.084], [-0.019, 6.571, 31.589], [-1.463, 7.406, 26.828], [-1.463, 7.406, 25.089], [-0.017, 6.576, 24.588], [-2.594, 2.504, 21.194], [0.002, -0.006, 21.198], [-7.796, 2.499, 21.198], [-5.203, -0.002, 21.197], [-10.404, 0.002, 21.194], [-2.596, -0.001, 20.26], [-12.998, -0.003, 20.261], [-7.797, -0.002, 20.264], [-5.197, 2.501, 20.264], [-10.399, 2.501, 20.26], [-1.298, 1.251, 18.11], [-11.7, 1.252, 18.11], [-6.499, 1.252, 18.111], [-3.899, 3.754, 18.111], [-9.099, -1.25, 18.11], [-3.9, 1.25, 18.11], [-1.3, 3.752, 18.11], [-9.101, 1.25, 18.11], [-6.5, 3.752, 18.111], [-11.702, -1.252, 18.109], [-2.6, 2.502, 15.95], [0.0, 0.0, 15.95], [-7.801, 2.502, 15.95], [-5.201, 0.0, 15.95], [-10.401, 0.0, 15.95], [-2.6, 0.0, 15.08], [-13.002, 0.0, 15.08], [-7.801, 0.0, 15.08], [-5.201, 2.502, 15.08], [-10.401, 2.502, 15.08], [-2.6, 2.502, 13.123], [0.0, 0.0, 13.123], [-7.801, 2.502, 13.123], [-5.201, 0.0, 13.123], [-10.401, 0.0, 13.123], [-2.6, 0.0, 12.254], [-13.002, 0.0, 12.254], [-7.801, 0.0, 12.254], [-5.201, 2.502, 12.254], [-10.401, 2.502, 12.254], [-1.3, 1.251, 10.092], [-11.702, 1.251, 10.092], [-6.501, 1.251, 10.092], [-3.9, 3.753, 10.092], [-9.101, -1.251, 10.092], [-3.9, 1.251, 10.092], [-1.3, 3.753, 10.092], [-9.101, 1.251, 10.092], [-6.501, 3.753, 10.092], [-11.702, -1.251, 10.092], [-2.6, 2.502, 7.934], [0.0, 0.0, 7.934], [-7.801, 2.502, 7.934], [-5.201, 0.0, 7.934], [-10.401, 0.0, 7.934], [-2.6, 0.0, 7.0], [-13.002, 0.0, 7.0], [-7.801, 0.0, 7.0], [-5.201, 2.502, 7.0], [-10.401, 2.502, 7.0]]}, "structure_after_dft": {"cell_A": [[0.0, 5.004, 0.0], [-13.002, -2.502, 0.0], [0.0, 0.0, 38.589]], "symbols": ["Mo", "N", "Si", "N", "N", "Si", "N", "Mo", "N", "Si", "N", "N", "Si", "N", "Mo", "N", "Si", "N", "N", "Si", "N", "Mo", "N", "Si", "N", "N", "Si", "N", "Mo", "N", "Si", "N", "N", "Si", "N", "Mo", "N", "Si", "N", "N", "Si", "N", "Mo", "N", "Si", "N", "N", "Si", "N", "Mo", "N", "Si", "N", "N", "Si", "N", "Mo", "N", "Si", "N", "N", "Si", "N", "S", "S", "S", "S", "S", "Zr", "Zr", "Zr", "Zr", "Zr", "Si", "Si", "Si", "Si", "Si", "Si", "Si", "Si", "Si", "Si", "Zr", "Zr", "Zr", "Zr", "Zr", "S", "S", "S", "S", "S", "S", "S", "S", "S", "S", "Zr", "Zr", "Zr", "Zr", "Zr", "Si", "Si", "Si", "Si", "Si", "Si", "Si", "Si", "Si", "Si", "Zr", "Zr", "Zr", "Zr", "Zr", "S", "S", "S", "S", "S"], "positions_A": [[-11.582, 3.213, 28.022], [-11.582, 4.881, 29.267], [-11.582, 4.882, 31.002], [-10.137, 4.048, 31.498], [-11.582, 4.881, 26.777], [-11.58, 4.88, 25.042], [-10.136, 4.04, 24.558], [-8.692, 3.212, 28.023], [-8.691, 4.881, 29.267], [-8.692, 4.882, 31.002], [-7.247, 4.047, 31.498], [-8.692, 4.88, 26.78], [-8.693, 4.879, 25.048], [-7.249, 4.05, 24.543], [-10.137, 5.714, 28.024], [-10.137, 7.383, 29.268], [-10.137, 7.384, 31.002], [-8.692, 6.55, 31.498], [-10.137, 7.381, 26.782], [-10.137, 7.38, 25.051], [-8.695, 6.545, 24.553], [-5.803, 3.214, 28.021], [-5.803, 4.882, 29.266], [-5.803, 4.882, 31.001], [-4.358, 4.048, 31.498], [-5.803, 4.883, 26.773], [-5.802, 4.882, 25.037], [-4.356, 4.042, 24.553], [-7.247, 5.716, 28.021], [-7.247, 7.384, 29.266], [-7.247, 7.384, 31.001], [-5.803, 6.55, 31.498], [-7.248, 7.385, 26.773], [-7.249, 7.384, 25.036], [-5.802, 6.552, 24.543], [-2.913, 3.212, 28.024], [-2.913, 4.881, 29.268], [-2.913, 4.882, 31.002], [-1.469, 4.048, 31.498], [-2.914, 4.879, 26.782], [-2.914, 4.877, 25.051], [-1.472, 4.047, 24.547], [-4.359, 5.715, 28.023], [-4.359, 7.383, 29.267], [-4.358, 7.384, 31.002], [-2.913, 6.55, 31.498], [-4.358, 7.382, 26.78], [-4.357, 7.381, 25.048], [-2.915, 6.542, 24.558], [-0.024, 3.214, 28.02], [-0.024, 4.882, 29.266], [-0.024, 4.882, 31.001], [1.42, 4.048, 31.498], [-0.024, 4.883, 26.772], [-0.024, 4.882, 25.034], [1.423, 4.046, 24.547], [-1.468, 5.715, 28.022], [-1.468, 7.384, 29.267], [-1.469, 7.384, 31.002], [-0.024, 6.55, 31.498], [-1.469, 7.384, 26.776], [-1.471, 7.383, 25.042], [-0.024, 6.554, 24.541], [-2.599, 2.512, 21.271], [-0.0, -0.0, 21.275], [-7.798, 2.506, 21.273], [-5.204, 0.004, 21.273], [-10.403, 0.01, 21.271], [-2.6, 0.004, 20.322], [-13.002, 0.003, 20.324], [-7.8, 0.004, 20.323], [-5.202, 2.506, 20.323], [-10.402, 2.506, 20.322], [-1.3, 1.253, 18.173], [-11.702, 1.253, 18.173], [-6.501, 1.253, 18.173], [-3.9, 3.755, 18.173], [-9.101, -1.249, 18.173], [-3.901, 1.253, 18.176], [-1.3, 3.755, 18.176], [-9.101, 1.253, 18.176], [-6.501, 3.755, 18.176], [-11.702, -1.249, 18.176], [-2.6, 2.502, 15.997], [0.0, 0.0, 15.997], [-7.801, 2.502, 15.997], [-5.201, 0.0, 15.997], [-10.401, 0.0, 15.997], [-2.6, 0.0, 15.139], [-13.002, 0.0, 15.139], [-7.801, 0.0, 15.139], [-5.201, 2.502, 15.139], [-10.401, 2.502, 15.139], [-2.6, 2.502, 13.185], [0.0, 0.0, 13.185], [-7.801, 2.502, 13.185], [-5.201, 0.0, 13.185], [-10.401, 0.0, 13.185], [-2.6, 0.0, 12.327], [-13.002, 0.0, 12.327], [-7.801, 0.0, 12.327], [-5.201, 2.502, 12.327], [-10.401, 2.502, 12.327], [-1.3, 1.251, 10.149], [-11.702, 1.251, 10.149], [-6.501, 1.251, 10.149], [-3.9, 3.753, 10.149], [-9.101, -1.251, 10.149], [-3.9, 1.251, 10.149], [-1.3, 3.753, 10.149], [-9.101, 1.251, 10.149], [-6.501, 3.753, 10.149], [-11.702, -1.251, 10.149], [-2.6, 2.502, 8.0], [0.0, 0.0, 8.0], [-7.801, 2.502, 8.0], [-5.201, 0.0, 8.0], [-10.401, 0.0, 8.0], [-2.6, 0.0, 7.044], [-13.002, 0.0, 7.044], [-7.801, 0.0, 7.044], [-5.201, 2.502, 7.044], [-10.401, 2.502, 7.044]]}}], "run_times": ["starting structure from the learned potential PET-MAD, 2 runs (71 to 123 atoms): 46 to 102 s each on 16 vCPUs (AMD EPYC).", "r²SCAN+rVV10 relaxation in our DFT code (71 atoms): 397 s on 16 vCPUs (AMD EPYC).", "r²SCAN+rVV10 single point in our DFT code, 2 runs (71 to 123 atoms): 98 to 179 s each on 60 vCPUs (AMD EPYC).", "r²SCAN+rVV10 single points on the whole and its two parts in our DFT code (71 atoms): 134 s on 16 vCPUs (AMD EPYC).", "r²SCAN+rVV10 relaxation in our DFT code (123 atoms): 273 s on 60 vCPUs (AMD EPYC).", "r²SCAN+rVV10 single points on the whole and its two parts in our DFT code (123 atoms): 212 s on 60 vCPUs (AMD EPYC)."]}